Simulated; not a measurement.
{"formula": "Mg2Si", "space_group": "Fm-3m", "property": "the electronic and static permittivities, Born charges and optical vibrations at Γ", "method": {"name": "the dielectric response, starting from the crystal as relaxed in r²SCAN+rVV10", "program": "our DFT code", "run_in": "r²SCAN+rVV10", "as_run": ["Our DFT code calculated the response to a field by perturbation theory in r²SCAN, and the vibrations at Γ from displacements in r²SCAN+rVV10, for the relaxed crystal."], "by_quantity": ["birefringence: r²SCAN, of the electrons alone, at long wavelengths; in size", "electronic permittivity: r²SCAN", "refractive index: r²SCAN, of the electrons alone, at long wavelengths"], "in_general": "Perturbation theory gives the electronic permittivity and, except in most magnets, the Born charges. Where it can't take the ground state's functional, another stands in. Harmonic vibrations give the ions' part. Against measurements, r²SCAN's electronic permittivity was typically 5% off (HSE06's 2%), at worst 31% high or 66% low, and the top frequency 3%. Across 120 crystals, r²SCAN's static permittivity was typically 4% off below 20, and 21% above. Our DFT code gives the electrons' response and force constants. A repeat uses VASP. Our own scripts take slopes where runs give only forces or Berry phases, impose symmetry and sum rules, find the modes, and apply Gonze and Lee's formulas."}, "notes": ["Our DFT code calculated the response to a field by perturbation theory in r²SCAN, and the vibrations at Γ from displacements in r²SCAN+rVV10, for the relaxed crystal."], "structure": {"cell": {"a": 6.327}, "sites": [["Mg", "8c", 0.25, 0.25, 0.25], ["Si", "4a", 0, 0, 0]], "relaxed_in": "r²SCAN+rVV10", "starting_structure": "a measured one from the Crystallography Open Database"}, "values": {"electronic_permittivity": "12.72 (in r²SCAN)", "static_permittivity": 19.5, "refractive_index": "3.567 (in r²SCAN)", "birefringence": "0 (in r²SCAN)", "lowest_optical_vibration_at_Γ_in_cm⁻¹": 267, "highest_vibration_at_Γ_without_the_longitudinal_shift_in_cm⁻¹": 287, "highest_vibration_at_Γ_with_the_longitudinal_shift_in_cm⁻¹": 356}, "notes_on_the_results": {"notes": ["Electronic permittivity ε∞, with the ions held: 12.72. Well below the gap and above the vibrations, the mean gives a refractive index of 3.567.", "Born charges in e, as means over directions: Mg +1.79, Si −3.58.", "Static permittivity, with the ions free and the cell held: 19.5. The ions' part comes from the vibration at 287 cm⁻¹, whose kinetic energy is 63% Si and 37% Mg.", "Optical vibrations at Γ, without the longitudinal shift, in cm⁻¹: 267 (×3), 287* (×3). Those marked * are infrared-active. The lowest one's kinetic energy is 100% Mg, and the highest one's 63% Si and 37% Mg. With the field that a long polar wave brings, the highest frequency in any direction is 356 cm⁻¹."]}, "run_times": {"this_calculation": ["Our DFT code, r²SCAN+rVV10 finite-difference Γ-point phonons with their ground state (3 atoms, 6×6×6 k-mesh): 12 s on 4 vCPUs (Intel Xeon).", "Our DFT code, r²SCAN DFPT permittivity and Born charges with their ground state (3 atoms, 6×6×6 k-mesh, 8×8×8 k-mesh for the field's response in a reduced basis): 18 s on 4 vCPUs (Intel Xeon).", "Together these used 2.0 vCPU-minutes."]}}